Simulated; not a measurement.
{"formula": "BaMg2(PO4)2", "space_group": "R-3", "property": "effective masses", "method": {"name": "r²SCAN without spin–orbit coupling or phonons, as the bare bands' conductivity masses, averaged over each edge's carriers at 300 K", "program": "The DFT code and BoltzTraP2 26.3.1", "known_error": "We have no test on bands as narrow as its holes', whose masses depend strongly on the functional, and whose real carriers often hop as small polarons, while in our tests the electrons' masses of 12 semiconductors were 8% off HSE06's."}, "notes": ["A carrier's mass is the harmonic mean over directions.", "The distance to the next band is the least at one k-point, among the states within 0.1 eV of the edge.", "The remaining notes are on the crystal's structure and ground state.", "The gap in r²SCAN is typically 20 to 30% too narrow, by our tests."], "structure": {"cell": {"a": 4.85, "c": 23.14}, "sites": [["Ba", "3a", 0, 0, 0], ["Mg", "6c", 0, 0, 0.1704], ["P", "6c", 0, 0, 0.4267], ["O", "6c", 0, 0, 0.3613], ["O", "18f", 0.0117, 0.3087, 0.551]], "relaxed_in": "r²SCAN", "starting_structure": "a calculated one from the Open Quantum Materials Database"}, "values": {"electron_mass_mₑ": 0.45, "electron_masses_by_direction_mₑ": {"in the ab plane": 0.45, "along c": 0.45}, "electron_density_of_states_mass_mₑ": 0.44, "effective_density_of_conduction_states_at_300_K_per_cm3": 7.4e+18, "conduction_bottom_at": "Γ", "distance_to_the_next_conduction_band_eV": 1.37, "hole_mass_mₑ": 3.7, "hole_masses_by_direction_mₑ": {"in the ab plane": 3.2, "along c": 5.4}, "hole_density_of_states_mass_mₑ": 6.4, "effective_density_of_valence_states_at_300_K_per_cm3": 4e+20, "valence_top_at": "Γ", "distance_to_the_next_valence_band_eV": 0.0}, "ground_state": {"method": "r²SCAN", "program": "dft", "energy_above_hull_meV_per_atom": 0, "magnetic_order": "none"}, "notes_on_the_results": {"notes": ["Two bands meet at the valence top."]}, "run_times": {"this_property": ["r²SCAN single point with band energies (13 atoms, 64 k-points, bands at 68 k-points): 12 s on 4 vCPUs (AMD EPYC).", "r²SCAN single point with band energies, 4 runs (13 atoms, 64 k-points): from 7 s (bands at 121 k-points) to 15 s (bands at 286 k-points) on 16 vCPUs, summing to 45 s.", "BoltzTraP2, band interpolation and Boltzmann transport (13 atoms, 5 bands, 451 irreducible k-points): 7 s on 4 vCPUs (Intel Xeon).", "Together these used 13 vCPU-minutes."]}}